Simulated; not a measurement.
{"formula": "YHf5N6", "space_group": "C2/m", "property": "Bader charges", "method": {"name": "r²SCAN, with Bader's analysis of the density", "program": "our DFT code", "known_error": "In our tests on over 100 crystals, our DFT code's and VASP's mean charges of an element differed by 0.01 e in the median, and by about 0.3 e at most, in perchlorates, where our DFT code's match a calculation with all the electrons."}, "notes": ["A Bader charge is not an oxidation state: in a salt it's usually smaller, and in an alloy it also counts how the atoms share the space.", "Our own script averages the atoms' charges, and gives any maximum of the density on a bond between two like atoms of a non-metal or metalloid to those atoms.", "Electrons between the atoms, as in an electride, count as an atom's unless the density has a maximum there.", "The values leave out spin–orbit coupling."], "structure": {"cell": {"a": 5.608, "b": 9.7, "c": 5.609, "beta": 109.47}, "sites": [["Y", "2a", 0, 0, 0], ["Hf", "2d", 0, 0.5, 0.5], ["Hf", "4g", 0, 0.3336, 0], ["Hf", "4h", 0, 0.1653, 0.5], ["N", "4i", 0.2585, 0, 0.7452], ["N", "8j", 0.242, 0.3285, 0.7408]], "relaxed_in": "r²SCAN", "starting_structure": "a calculated one from the Alexandria database"}, "values": {"mean_charges_e": {"Y": 1.76, "Hf": 2.06, "N": -2.01}, "mean_basin_volumes_Å3": {"Y": 11.9, "Hf": 11.3, "N": 12.6}}, "ground_state": {"method": "r²SCAN", "program": "our DFT code", "energy_above_hull_meV_per_atom": 43, "magnetic_order": "none"}, "run_times": {"this_property": ["Our DFT code, r²SCAN single point with Bader charges (12 atoms, 600 k-points): 23 s on 16 vCPUs (AMD EPYC)."]}}